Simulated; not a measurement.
{"formula": "RbMg(NH)(NH2)", "space_group": "Pnma", "property": "orbital make-up of the electronic states", "method": {"name": "r²SCAN+rVV10, with Löwdin's projections of the states", "program": "our DFT code", "known_error": "In our tests on 61 crystals, our DFT code and VASP agreed within 0.05 eV on a centre and 1 point on a share nine times in ten, but another choice of orbitals often changes a share by 10 to 60% of itself, and typically moves a centre by 0.1 eV, or by 0.3 for an early metal's d and 0.7 for a metal's p."}, "notes": ["Our DFT code projects the states on free atoms' orbitals, made orthogonal by Löwdin's method, and our own script averages over energy, so counts and shares are approximate.", "A shell's centre is the mean energy of the middle 80% of its filled states, over all its element's atoms, and its marks are the means around their 10% and 90% points. Its count includes its share of the bonds, so a formally empty shell has one too.", "What a shell has below the lowest energy that is counted, as in the 2s bands of N, O and F, is left out, so its count can be short.", "Energies are from the valence-band top, and states are counted down to −12 eV, or −17 for Rb 4p. A shell may have gaps between its marks, so its centre is a mean and needn't be a level. Weight in a distant band can pull a mark far out, and the centre too.", "The shares of the highest filled and the lowest empty state are means over any states that are degenerate with them. Those within 0.3 eV can differ, since a flatter band nearby can outweigh that state.", "These states are calculated without spin–orbit coupling, which would split Rb 4p.", "The remaining notes are on the crystal's structure and ground state.", "The gap in r²SCAN+rVV10 is typically 20 to 30% too narrow, by our tests."], "caution": "Some of these results are doubtful; see the notes after them.", "values": {"filled_shells": {"Rb 4p": {"electrons_per_atom": 6.0, "centre_eV": -10.81, "lower_mark_eV": -11.1, "upper_mark_eV": -10.6}, "N 2p": {"electrons_per_atom": 4.7, "centre_eV": -2.42, "lower_mark_eV": -6.2, "upper_mark_eV": -0.4}, "H 1s": {"electrons_per_atom": 0.4, "centre_eV": -5.87, "lower_mark_eV": -7.1, "upper_mark_eV": -3.7}}, "shares_within_0.3_eV_of_the_valence_band_top_percent": {"N 2p": 95, "the rest": 5}, "shares_within_0.3_eV_of_the_conduction_band_bottom_percent": {"H 1s": 8, "N 2p": 7, "the rest": 86}, "shares_of_the_highest_filled_state_percent": {"N 2p": 97, "the rest": 3}, "shares_of_the_lowest_empty_state_percent": {"H 1s": 7, "N 2p": 3, "the rest": 90}}, "structure": {"cell": {"a": 9.352, "b": 3.695, "c": 9.988}, "sites": [["Rb", "4c", 0.1799, 0.25, 0.1229], ["Mg", "4c", 0.4802, 0.25, 0.8938], ["N", "4c", 0.0586, 0.25, 0.8017], ["N", "4c", 0.1147, 0.25, 0.4388], ["H", "4c", 0.2225, 0.25, 0.4232], ["H", "8d", 0.1196, 0.0351, 0.8308]], "relaxed_in": "r²SCAN+rVV10", "starting_structure": "a calculated one from the Open Quantum Materials Database"}, "ground_state": {"method": "r²SCAN+rVV10", "program": "our DFT code", "energy_above_hull_meV_per_atom": 0, "magnetic_order": "none"}, "notes_on_the_results": {"notes": ["The highest energy at which Rb 4p holds most of the states is −10.45 eV, and the next band begins 3.20 eV above that.", "The rest of the states lies in shells that aren't named, such as most elements' outer s, or in no orbital, as between the atoms. At the conduction-band bottom it is so large that the named shells are a poor description. Most metals' empty p shells aren't projected on, so their neighbours' counts and shares take in part of that weight."]}, "run_times": {"this_property": ["Our DFT code, r²SCAN+rVV10 single point with density of states (28 atoms, 63 k-points, 540-point k-mesh for the density of states): 41 s on 16 vCPUs (Intel Xeon)."]}}